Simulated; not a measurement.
{"formula": "CaF2", "space_group": "Fm-3m", "property": "the elastic constants, and the bulk, shear and Young's moduli", "method": {"name": "small strains, starting from the crystal as relaxed in revPBE", "program": "our DFT code", "run_in": "revPBE", "as_run": ["Our DFT code strained the relaxed crystal, in revPBE."], "in_general": "The cell is strained slightly along each independent direction, its atoms are relaxed, and the elastic constants are read from the stresses, in the ground state's own method and magnetic order. The moduli are Hill's means for a dense polycrystal at 0 K. They say how a perfect crystal gives at first, and nothing of when it yields or breaks. Our DFT code, VASP or ABINIT gives the forces and stresses, and our own scripts fit the constants to them. Outside our DFT code they also relax the atoms, and they correct VASP's stress for its cutoff."}, "notes": ["Our DFT code strained the relaxed crystal, in revPBE."], "structure": {"cell": {"a": 5.587}, "sites": [["Ca", "4a", 0, 0, 0], ["F", "8c", 0.25, 0.25, 0.25]], "relaxed_in": "revPBE", "starting_structure": "a measured one from the Crystallography Open Database"}, "values": {"bulk_modulus_in_GPa": 68, "shear_modulus_in_GPa": 34, "Young's_modulus_in_GPa": 87}, "notes_on_the_results": {"notes": ["Elastic constants in GPa (atoms relaxed under strains of about 1%): C₁₁ = 142, C₁₂ = 31.6, C₄₄ = 24.1.", "A polycrystal, by Hill's mean: bulk modulus 68.4 GPa, shear modulus 33.8 GPa, Young's modulus 87.1 GPa, Poisson's ratio 0.29."]}, "run_times": {"this_calculation": ["Our DFT code, revPBE relaxation in a fixed cell for the elastic constants, 2 runs (3 atoms, 432 k-points, 2 steps): 3 to 5 s each on 4 vCPUs (Intel Xeon)."]}}